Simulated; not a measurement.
{"series": "Adatoms on one layer of pseudomorphic W on Ru(0001)", "what_changes": "the adatom", "about": "These values are gathered from the members' own records, and the series may have further members that aren't given here. A pair of members is compared in the methods that have both. The methods disagree on it if two put it in opposite orders, each by more than any stated margin, and it's otherwise too close to tell if one is within that margin. Signs are counted likewise. A percentage is null where the mean size is within the margin. Agreement between methods doesn't show that they're right.", "quantities": [{"quantity": "barrier for hopping, in the easiest direction, in eV", "methods_and_checks": ["Plane-wave PAW in the DFT code. Sites and paths were searched on a learned potential that was corrected to each member's first method, and were converged in every semilocal one, while any hybrid's values are single points. A barrier for hopping is the highest saddle on the lowest route that was found from the adatom's lowest site to a copy of it, less that site's energy. On flat faces, mostly of metals, r²SCAN+rVV10's barriers have a median error of 26% against 87 measurements, which misses our mark of 20%. No strained, capped, alloyed or partly covered metal was among them."], "members": [{"member": "Co", "note": "Its own record lists a doubt.", "r²SCAN+rVV10": 0.114, "PBEsol": 0.267, "RPBE": 0.195}, {"member": "Cu", "r²SCAN+rVV10": 0.088, "PBEsol": 0.1, "RPBE": 0.091}, {"member": "Mo", "r²SCAN+rVV10": 0.256, "PBEsol": 0.289, "RPBE": 0.256}, {"member": "Ru", "r²SCAN+rVV10": 0.389, "PBEsol": 0.41, "RPBE": 0.384}, {"member": "W", "r²SCAN+rVV10": 0.249, "PBEsol": 0.281, "RPBE": 0.252}], "agreement": {"margin": 0.02, "all methods": {"on_each_member's_sign": {"agree": 5, "disagree": 0}, "on_each_pair's_order": {"agree": 8, "disagree": 0, "too_close_to_tell": 2}}, "PBEsol against r²SCAN+rVV10": {"on_each_member's_sign": {"agree": 5, "disagree": 0}, "on_each_pair's_order": {"agree": 8, "disagree": 0, "too_close_to_tell": 2}, "mean_difference": 0.0502, "mean_absolute_difference_as_percent_of_the_mean_size": 22.9, "mean_absolute_difference_in_changes_between_members_as_percent_of_their_mean_size": 39.5}, "RPBE against r²SCAN+rVV10": {"on_each_member's_sign": {"agree": 5, "disagree": 0}, "on_each_pair's_order": {"agree": 9, "disagree": 0, "too_close_to_tell": 1}, "mean_difference": 0.0164, "mean_absolute_difference_as_percent_of_the_mean_size": 8.4, "mean_absolute_difference_in_changes_between_members_as_percent_of_their_mean_size": 23.5}}}, {"quantity": "adsorption energy, in eV", "methods_and_checks": ["Plane-wave PAW in the DFT code. Sites and paths were searched on a learned potential that was corrected to each member's first method, and were converged in every semilocal one, while any hybrid's values are single points. An adsorption energy is from the clean slab and the free atom, and is negative where the atom binds. Against 26 measured adsorption energies of metal atoms, nearly all on metals, r²SCAN+rVV10's median error is 26% (0.53 eV; always guessing the measured median gives 15%), and it binds too strongly in 21. That misses our mark of 10%."], "members": [{"member": "Co", "note": "Its own record lists a doubt.", "r²SCAN+rVV10": -4.692, "PBEsol": -5.549, "RPBE": -4.289}, {"member": "Cu", "r²SCAN+rVV10": -4.122, "PBEsol": -4.085, "RPBE": -3.269}, {"member": "Mo", "r²SCAN+rVV10": -5.324, "PBEsol": -6.3, "RPBE": -5.081}, {"member": "Ru", "r²SCAN+rVV10": -6.576, "PBEsol": -7.518, "RPBE": -6.075}, {"member": "W", "r²SCAN+rVV10": -6.934, "PBEsol": -7.682, "RPBE": -6.437}], "agreement": {"margin": 0.02, "all methods": {"on_each_member's_sign": {"agree": 5, "disagree": 0}, "on_each_pair's_order": {"agree": 10, "disagree": 0}}, "PBEsol against r²SCAN+rVV10": {"on_each_member's_sign": {"agree": 5, "disagree": 0}, "on_each_pair's_order": {"agree": 10, "disagree": 0}, "mean_difference": -0.697, "mean_absolute_difference_as_percent_of_the_mean_size": 12.9, "mean_absolute_difference_in_changes_between_members_as_percent_of_their_mean_size": 29.6}, "RPBE against r²SCAN+rVV10": {"on_each_member's_sign": {"agree": 5, "disagree": 0}, "on_each_pair's_order": {"agree": 10, "disagree": 0}, "mean_difference": 0.499, "mean_absolute_difference_as_percent_of_the_mean_size": 9.0, "mean_absolute_difference_in_changes_between_members_as_percent_of_their_mean_size": 17.6}}}]}